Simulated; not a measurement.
{"fragment": "SiH2", "formula": "SiH2", "face": "Pt(111)", "about": "Part of a network of reactions for the thermal atomic layer deposition of Pt on itself. The slab was cut from the crystal at rev-vdW-DF2's lattice (a = 3.954 Å), and is 6.8 Å thick, with its lowest 50% of atoms held. In rev-vdW-DF2's tests of this slab with Cl, CO and an adatom, a finer k-mesh than the energies' moved an energy of adsorption by up to 0.02 eV (1.5%), a wider cell (where the site was the same) by 0.03 eV (1.7%), and more held layers by 0.04 eV (2.7%), where the percentages are of those energies' mean size.", "method": "Plane-wave PAW DFT. rev-vdW-DF2 made the structures and vibrations, from starts that learned potentials proposed, and r²SCAN+rVV10, optB88-vdW and RPBE are single points on those structures. optB88-vdW is close kin to rev-vdW-DF2, so their agreement shows little, and RPBE has no dispersion, so it binds large fragments too weakly. A star marks what is adsorbed. Each fragment is alone in its cell on a clean face, where a film that grows is crowded and rough. Energies are electronic, with no zero-point energy unless they say so. The slab is Pt76, with its lowest 38 atoms held, in a cell of 1.29 nm² by 22.5 Å, with a dipole correction. Its k-mesh is 2×2 shifted for structures and 3×3 shifted for energies, which are extrapolated from a Gaussian smearing of 0.2 eV. Each energy had a search for lower electronic states. rev-vdW-DF2's also tested for a magnet, and the other methods have spin only where it found one. Free molecules and solids were relaxed in rev-vdW-DF2 too, in cells and meshes of their own, and each method has one cutoff for them and the slab. Atoms count as bonded within 1.22 times the sum of their covalent radii plus 0.1 Å, and hollows of different stacking aren't told apart. Wavenumbers are with the slab held still, so by the reduced mass the stretch of a bond to one of its atoms is too low, by up to about half where that atom is much the lighter.", "search": "The learned potential PET-MAD relaxed 32 starts, which were made by docking it at random sites. It then tried 16 changes to the lowest. Another learned potential relaxed 96 more starts. DFT relaxed 1 of the proposed structures.", "known_errors": ["Against 9 binding energies of H, O and small molecules on Ru, Rh and Ir, derived from measurements, the mean absolute error was 0.33 eV (29% of the mean size) in rev-vdW-DF2, 0.49 (43%) in r²SCAN+rVV10, 0.33 (29%) in optB88-vdW and 0.29 (25%) in RPBE. In rev-vdW-DF2, all of them were too strong. RPBE's error is mostly that of NH₃ and two alkanes, which it binds too weakly or not at all. In rev-vdW-DF2, 7 differences between them of over 0.2 eV (0.61 on average) were 25% off, and 100% had the right sign. So rev-vdW-DF2 missed our pass mark (0.2 eV and 25%, with differences under 50% off and 85% right in sign). Trends between faces are barely tested. No measured case had a halogen, a precursor or a large ligand, or was on Mo or a compound.", "A random 75 early fragments were searched again, about three times as hard and from another seed. In rev-vdW-DF2 that found a state over 0.1 eV lower (3% of a mean formation energy) in 6 of them, by at most 0.8 eV. The larger ones among them had had about 50 to 65 starts on PET-MAD, where later ones have 112."], "first_starts_that_became_something_else_on_PET-MAD": {"2 H* + Si*": 13, "SiH* + H*": 12}, "formation_energy_eV": {"reaction": "SiH4(g) → SiH2* + H2(g)", "rev-vdW-DF2": -1.85, "r²SCAN+rVV10": -2.07, "optB88-vdW": -1.78, "RPBE": -1.35, "range": "0.72 eV, 41% of their mean size (0.29 eV without RPBE)", "signs": "agree"}, "in_rev-vdW-DF2": {"bonded": "Si to 2 Pt", "bonds_to_the_slab_Å": {"Si1–Pt(s)": [2.33, 2.33]}, "own_bonds_Å": {"Si1–H2": 1.5, "Si1–H3": 1.5}, "bader_charge_e": 1.03, "bader_charges_e": {"Si1": 2.27, "H2": -0.62, "H3": -0.62}, "work_function_eV": {"clean": 5.95, "with_it": 5.72}, "d_band_centre_of_the_bonded_atoms_when_clean_eV": -2.18, "largest_move_of_a_slab_atom_Å": 0.13, "wavenumbers_cm-1": "51 234 359 388 433 598 917 2097 2107", "structure_Å": "Si1 0.00 0.00 1.95; H2 0.48 1.10 2.85; H3 -0.49 -1.12 2.82; Pt(s) -1.30 0.63 0.13; Pt(s) 1.35 -0.52 0.13"}, "run_times": ["a search for a fragment's poses with the learned potential PET-MAD (79 atoms): 208 s on 16 vCPUs (Intel Xeon).", "relaxations with a learned potential, and not DFT (79 atoms): 11 s on one shared H100.", "rev-vdW-DF2 relaxation of a slab, 2 runs (76 to 79 atoms): 85 to 101 s each on 16 vCPUs (AMD EPYC, Intel Xeon).", "rev-vdW-DF2 single point on a slab, with a search for lower electronic states, 3 runs (76 to 79 atoms): 46 to 523 s each on 16 vCPUs (AMD EPYC, Intel Xeon).", "r²SCAN+rVV10 single point on a slab, with a search for lower electronic states, 2 runs (76 to 79 atoms): 208 to 288 s each on 16 vCPUs (AMD EPYC, Intel Xeon).", "optB88-vdW single point on a slab, with a search for lower electronic states, 2 runs (76 to 79 atoms): 71 to 96 s each on 16 vCPUs (AMD EPYC).", "RPBE single point on a slab, with a search for lower electronic states, 2 runs (76 to 79 atoms): 37 to 78 s each on 16 vCPUs (AMD EPYC).", "rev-vdW-DF2 force constants of an adsorbate by finite differences in the DFT code (79 atoms): 292 s on 16 vCPUs (AMD EPYC)."]}